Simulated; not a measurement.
{"formula": "Al2W3O12", "space_group": "Pbcn", "property": "relaxed structure and ground state", "method": {"name": "r²SCAN+D4", "program": "dft", "in_general": "The crystal is relaxed with density functional theory in a plane-wave PAW code, using r²SCAN+D4, with spin. That is r²SCAN, a meta-GGA functional, with the D4 correction for dispersion forces. DFT starts from a learned potential's guess (PET-MAD or PET-OMat) where that lies near the starting structure, and from the starting structure too where the guess goes far. A few collinear magnetic orders are tried wherever a moment survives, and the relaxation keeps the starting symmetry unless such an order lowers it. All this is at 0 K, for perfectly ordered crystals, without zero-point energy, spin–orbit coupling or a Hubbard U. D4 adds an attraction between pairs of atoms, whose strength goes by their elements, their numbers of neighbours and their estimated charges, and a term for triples. For many elements the pairs' strength can change abruptly with the number of neighbours, which put steps of up to 40 meV per atom in the energies of their measured crystals as we scaled the cells. Such steps turned up with Be, Na, Mg, K, Ca, Cr, Mn, Fe, Co, Ni, Rb, Sr, Tc, Ru, Pd, In, Sn, Cs, Ba, Eu, Re, Os, Tl and Pb, though seldom with some of them. Smaller ones, of up to about 7 meV per atom, also turned up with some of the other elements, most often Mo and W."}, "structure": {"cell": {"a": 12.521, "b": 9.05, "c": 9.125}, "sites": [["Al", "8d", 0.1201, 0.2503, 0.0354], ["W", "4c", 0, 0.5229, 0.25], ["W", "8d", 0.1451, 0.1006, 0.3784], ["O", "8d", 0.0198, 0.1789, 0.4228], ["O", "8d", 0.0619, 0.3666, 0.8851], ["O", "8d", 0.0983, 0.4083, 0.1688], ["O", "8d", 0.1398, 0.0931, 0.9046], ["O", "8d", 0.1734, 0.1345, 0.191], ["O", "8d", 0.2438, 0.1797, 0.4926]], "relaxed_in": "r²SCAN+D4", "starting_structure": "a calculated one from the Materials Project", "before_relaxation": {"space_group": "Pbcn", "cell": {"a": 12.608, "b": 9.087, "c": 9.165}, "sites": [["Al", "8d", 0.1197, 0.2502, 0.035], ["W", "4c", 0, 0.524, 0.25], ["W", "8d", 0.1449, 0.1025, 0.3806], ["O", "8d", 0.02, 0.1808, 0.4262], ["O", "8d", 0.0644, 0.365, 0.8827], ["O", "8d", 0.0966, 0.4091, 0.1653], ["O", "8d", 0.14, 0.0914, 0.9075], ["O", "8d", 0.1708, 0.1366, 0.1924], ["O", "8d", 0.2445, 0.1818, 0.4933]]}}, "values": {"volume_Å3_per_atom": 15.21, "density_g_per_cm3": 5.12, "formation_energy_eV_per_atom": -2.607, "band_gap_eV": 5.05, "least_direct_gap_eV": 5.1, "magnetic_order": "none"}, "notes_on_the_results": {"notes": ["Relaxed Al₂W₃O₁₂: space group Pbcn, 68 atoms in the primitive cell, 15.21 Å³ per atom, 5.12 g/cm³", "Neighbours: Al has 6 O at 1.86 to 1.91 Å [AlO₆ octahedron]. W1 and W2 have 4 O at 1.77 Å [WO₄ tetrahedron]. O1, O2, O3, O4, O5 and O6 have 1 W at 1.77 Å and 1 Al at 1.86 to 1.91 Å (W–O–Al 139 to 177°). The shortest Al–W distance is 3.42 Å.", "Formation energy: −2.607 eV per atom, from fcc Al (space group Fm-3m), bcc W (space group Im-3m) and O₂ molecules.", "Magnetism: no moments survive from a start with parallel spins.", "Band gap (r²SCAN+D4): 5.05 eV, indirect, from Γ to a point near k = (0, 0.42, 0). At their nearest, the two edges' k-points lie 0.29 Å⁻¹ apart. The least direct gap is 5.10 eV, at a point near k = (0, 0.17, 0). Here k is in the reciprocal axes of the conventional cell."]}, "run_times": {"this_calculation": ["The learned potential PET-MAD, first guess at the structure, which DFT may not use (68 atoms): 32 s on 4 vCPUs (AMD EPYC).", "r²SCAN+D4 single point, 2 runs (68 atoms): 20 s (8 k-points, spin-polarised) and 22 s (36 k-points) on 16 vCPUs.", "r²SCAN+D4 relaxation (68 atoms, 8 k-points, 5 steps): 26 s on 16 vCPUs (AMD EPYC).", "r²SCAN+D4 single point with band energies, 3 runs (68 atoms, 8 k-points): from 15 s (bands at 7 k-points) to 61 s (bands at 15 k-points) on 16 vCPUs (AMD EPYC), summing to 1.9 min.", "Together these used 50 vCPU-minutes."]}}